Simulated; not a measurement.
{"formula": "LiCl·H2O", "space_group": "Cmcm", "property": "point defect", "of": {"defect": "H vacancy"}, "method": {"name": "r²SCAN supercell at one k-point, searched from several starting structures in PBEsol, corrected for its size, and set against HSE06's band edges", "program": "VASP 6.6.1, with our DFT code for the band edges and the permittivity, and pydefect 0.10.1 for the correction"}, "notes": ["Charges from +1 to −1 were calculated, in a supercell of 80 atoms whose images lie 10.7 Å apart. There, at one mean-value k-point, away from Γ, VASP relaxed six defect structures with PBEsol, and then, with r²SCAN, the best at each charge that the defect held. A relaxation stops, often at its first step in the second functional, once it is predicted to gain under 4 meV more in the first or 8 meV in the second, and that gain is counted. One that runs out of steps may have up to 50 meV left. The size correction (after Kumagai and Oba) uses a static permittivity of 8.6 to 9.5 by axis.", "The remaining notes are on the crystal's structure and ground state.", "The gap in r²SCAN is typically 20 to 30% too narrow, by our tests."], "caution": "Some of these results are doubtful; see the notes after them.", "structure": {"cell": {"a": 7.592, "b": 7.681, "c": 7.591}, "sites": [["Li", "4a", 0, 0, 0], ["Li", "4c", 0, 0.3197, 0.25], ["O", "8f", 0, 0.2652, 0.507], ["H", "16h", 0.1004, 0.3147, 0.5705], ["Cl", "8g", 0.2389, 0.0248, 0.25]], "relaxed_in": "r²SCAN", "starting_structure": "a measured one from the Crystallography Open Database"}, "values": {"host_band_gap_eV": 6.94, "stable_charges": [1, 0, -1], "transition_levels": [{"charges": "+1/0", "above_valence_band_eV": 1.69, "below_conduction_band_eV": 5.25}, {"charges": "0/-1", "above_valence_band_eV": 1.8, "below_conduction_band_eV": 5.14}], "formation_energy_with_fermi_level_at_valence_band_top_eV": {"+1": 0.23, "0": 1.92, "-1": 3.72}, "formation_energy_with_fermi_level_in_mid_gap_eV": 0.25, "growth_for_these_energies": {"favours_the_defect": "most", "chemical_potentials_from_elements_at_0_K_eV": {"H": -1.07}, "in_equilibrium_with": ["O₂ gas at 1000 K and 1 bar", "solid LiCl from the Materials Project"]}, "opposite_growth": {"chemical_potentials_from_elements_at_0_K_eV": {"H": -0.71}, "in_equilibrium_with": ["H₂ gas at 1000 K and 1 bar"], "adds_to_formation_energy_eV": 0.36}, "unpaired_electrons": {"+1": 0, "0": 1, "-1": 0}, "capture_of_a_carrier": {"charge_before": 0, "captures": "electron", "zero_phonon_line_eV": 5.14, "relaxation_energy_eV": 2.23, "mean_phonon_energy_meV": 60, "huang_rhys_factor": null, "classical_barrier_to_nonradiative_capture_eV": 0.95, "emission_peak_if_radiative_eV": 2.91, "emission_width_at_300_K_eV": 0.95}}, "ground_state": {"method": "r²SCAN", "program": "our DFT code", "energy_above_hull_meV_per_atom": 0, "magnetic_order": "none"}, "notes_on_the_results": {"notes": ["Aligned by the mean electrostatic potential, HSE06's valence-band top lies 0.59 eV below r²SCAN's, and its conduction-band bottom 0.20 eV above r²SCAN's, whose gap is 6.15 eV with the supercell's settings. Unless it is said below, a deep level stays put while those edges move, so its depth changes by that edge's shift.", "At a charge of −1, one H atom nearby moves 1.3 Å, to lie between two empty sites, and then has 2 O at 1.17 to 1.29 Å, while 2 other H atoms move 1.0 to 1.2 Å towards the site. At a charge of 0, with one unpaired electron and 68% of the atoms' spin on one O, its nearest O (at first 0.98 Å away) moves about 0.05 Å inwards. At a charge of +1, one Cl atom nearby moves 1.1 Å towards the site, and then has 1 O at 1.70 Å.", "At a charge of 0 the defect can capture an electron from the conduction-band bottom, which frees 5.14 eV. The atoms then move, by 7.0 amu^½ Å in mass-weighted distance, and give 2.23 eV to phonons, so the emission peaks at 2.91 eV. Of that relaxation, 0.60 eV is the correction for the cell's size, mostly for the ions' polarisation beyond it. The motion and its forces are only those within the cell. By the forces that set off that motion, the phonons' mean energy is 60 meV, and so the Huang–Rhys factor is 37. That makes the band 0.86 eV wide at half its height in the cold, and 0.95 eV at 300 K. The two states' parabolas cross 0.95 eV up, which is the classical barrier to capture without light. Any error in HSE06's gap passes into these energies. Stiff modes rule the phonons' mean energy, and far softer ones the atoms' motion, so that Huang–Rhys factor can't be trusted. In our tests in GaN, this method's emission peaks were 0.15 to 0.9 eV too low.", "Cl₂, H₂ and O₂ are taken as no richer than at 1000 K and 1 bar, and all else is at 0 K. With the Fermi level less than 3.22 eV below the conduction-band bottom its energy is below zero, so it would form until it had pushed the Fermi level back.", "The charge 0 is stable by only 0.06 eV, which is within this method's error, so it may not be stable at all. Only the nearest neighbours are listed, so longer bonds may be left out. HSE06 often makes so wide a gap too narrow, by a few tenths of an eV or, in the widest, by over 2 eV, so levels may lie further from one edge or both than is given, and one just inside the true gap may be missed. The edges' error also passes into the formation energies of charged states, and of those with a shallow or localised carrier."], "on_the_method": {"known_error": "This sort of defect wasn't checked systematically, but donors' levels deeper than 0.1 eV were 0.4 eV from measured ones on average, and anion vacancies' 0.6 eV; formation energies were 0.5 eV off for Schottky and Frenkel pairs, nearly all in halides, and a like calculation of neutral oxygen vacancies was 0.8 eV off."}}, "run_times": {"this_property": ["Our DFT code, r²SCAN single point (20 atoms, 36 k-points): 7 s on 4 vCPUs (AMD EPYC).", "Our DFT code, HSE06 single point with band energies (20 atoms, 32 k-points, bands at 1 k-point): 22 s on 16 vCPUs (AMD EPYC).", "Our DFT code, r²SCAN single point with band energies (20 atoms, 108 k-points, bands at 4 k-points): 10 s on 4 vCPUs (AMD EPYC).", "Our DFT code, r²SCAN DFPT Γ-point phonons, permittivity and Born charges with their ground state (20 atoms, 36 k-points, further k-points of its own for the field's response): 22 s on 16 vCPUs (AMD EPYC).", "pydefect, finite-size charge corrections, 7 runs: 2 to 3 s each on 4 vCPUs, summing to 16 s.", "Its runs, timed or not, include those on the perfect crystal, and any on an element, but not those behind its hull of competing phases."]}}